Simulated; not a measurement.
{"material": "amorphous Hf₅₆Y₃₄Ta₁₀ oxide", "nominal_atomic_percent": {"Hf": 19.44, "O": 65.28, "Ta": 3.47, "Y": 11.81}, "how_its_cells_were_made": "The learned potential PET-MAD-S 1.6 cooled 6 melts of about 100 atoms (starting temperature 4300 to 4500 K) at 97 to 300 K/ps, with its pressure corrected to DFT's, to 45% of their starting temperature, and then to 300 K in a few ps. VASP, in r²SCAN+rVV10 without spin, then relaxed each glass's atoms and volume at 0 K. Springs kept the hot anions from pairing. So fast a quench leaves more disorder than a real glass has, and the composition may really crystallise or unmix.", "cell": "Number 4 of 6. One cell's values scatter about the glass's.", "atoms_in_the_cell": {"Hf": 20, "O": 67, "Ta": 3, "Y": 13}, "structure": {"method": "A learned potential's quench, last relaxed in r²SCAN+rVV10 by our DFT code.", "cubic_cell_side_angstrom": 10.869, "positions_angstrom": {"Hf": [[0.68, 1.83, 1.28], [9.03, 1.63, 7.65], [4.04, 3.62, 5.98], [5.29, 6.51, 3.88], [7.9, 8.24, 4.09], [9.41, 10.62, 0.24], [5.69, 3.05, 2.88], [2.86, 0.73, 6.53], [0.18, 10.06, 5.31], [8.07, 2.62, 10.74], [2.54, 10.79, 10.32], [3.13, 1.08, 3.22], [8.07, 9.26, 7.85], [10.66, 7.94, 2.5], [1.59, 2.87, 8.71], [7.75, 4.2, 4.92], [2.57, 4.84, 2.73], [3.5, 5.67, 8.55], [8.74, 0.71, 3.39], [2.88, 8.72, 2.53]], "O": [[8.19, 7.16, 8.45], [2.22, 0.21, 1.62], [1.79, 9.79, 6.78], [8.19, 4.86, 0.16], [3.68, 3.03, 2.24], [9.86, 0.99, 5.07], [0.75, 5.81, 3.2], [5.14, 2.24, 7.11], [7.23, 10.33, 3.82], [3.28, 6.86, 3.22], [4.07, 1.85, 4.9], [8.81, 1.03, 9.61], [6.32, 3.14, 1.01], [10.85, 7.08, 9.14], [10.86, 8.04, 6.46], [8.67, 3.4, 8.84], [5.4, 4.92, 10.18], [6.16, 8.07, 3.02], [9.52, 3.79, 4.18], [5.15, 1.1, 2.67], [2.29, 2.77, 6.67], [1.01, 4.82, 9.26], [7.92, 8.52, 6.04], [4.97, 4.98, 7.12], [9.9, 2.94, 0.93], [1.32, 2.76, 3.0], [10.08, 10.37, 7.26], [10.31, 0.46, 2.12], [2.49, 6.69, 7.21], [6.15, 8.97, 8.02], [6.35, 2.23, 9.63], [7.13, 6.34, 4.76], [7.29, 2.2, 3.91], [4.56, 10.61, 6.6], [1.16, 8.63, 3.93], [0.12, 4.98, 6.21], [4.87, 5.2, 2.16], [10.37, 6.42, 0.84], [0.38, 0.36, 10.62], [9.15, 6.89, 3.22], [4.8, 7.44, 5.55], [2.98, 6.78, 10.19], [2.71, 4.63, 4.76], [1.6, 0.69, 4.87], [9.3, 8.87, 1.24], [1.42, 7.97, 1.19], [1.55, 9.16, 9.44], [7.73, 2.6, 6.38], [7.95, 0.88, 1.32], [2.01, 2.3, 10.65], [1.81, 4.93, 0.88], [4.2, 9.05, 1.1], [10.82, 2.47, 7.5], [7.36, 4.69, 2.71], [7.9, 5.05, 6.79], [5.55, 4.21, 4.62], [4.89, 7.03, 8.43], [2.4, 0.95, 8.5], [3.93, 9.67, 9.2], [3.44, 3.66, 8.85], [4.35, 0.8, 10.7], [6.79, 9.79, 10.51], [9.64, 9.44, 3.9], [9.52, 9.25, 9.42], [6.73, 7.07, 0.57], [3.65, 10.08, 3.72], [7.43, 0.27, 7.37]], "Ta": [[0.26, 8.88, 8.21], [6.44, 5.25, 0.88], [1.2, 6.35, 10.66]], "Y": [[6.01, 10.23, 1.75], [9.65, 4.82, 2.25], [8.74, 7.37, 10.55], [0.46, 2.97, 5.2], [6.54, 6.82, 6.91], [6.18, 0.9, 5.56], [5.18, 8.18, 10.2], [6.5, 3.68, 8.07], [1.31, 6.52, 5.33], [3.83, 8.6, 7.18], [5.6, 0.25, 8.89], [4.26, 2.9, 10.8], [9.83, 5.29, 7.94]]}}, "density": {"method": "The volume that VASP's r²SCAN+rVV10 gave after the learned potential's quench.", "known_error": "It was 4% from the measured density (root mean square) in 45 oxide glasses and dense films.", "g_per_cm3": 8.2}, "thermal_conductivity": {"method": "Calculated by the harmonic theory of Allen and Feldman, in r²SCAN+rVV10 without spin, by our plane-wave PAW DFT code. That relaxed the cell's atoms again at its volume, to 0.003 eV/Å, and found its force constants by perturbation theory, at 500 eV and Γ. They were interpolated to 4×4×4 wavevectors, with the long-ranged forces of the Born charges. A mode's diffusivity sums its couplings to the others by the heat flux, and we gave that sum's delta function a Gaussian's standard deviation of 1 meV, which is four spacings of the lower half of the modes. The modes have Bose–Einstein statistics, and the structure is frozen at every temperature. Anharmonicity, the long free paths of sound waves, any electrons' heat and a film's interfaces are left out.", "known_error": "It usually reads low, and it failed its check on films. For about 55 bulk oxide glasses at room temperature, it gave a median 0.8 of the measured value, and 0.65 to 1.1 for eight in ten. About a quarter of those were measured as diffusivities, which we multiplied by our own heat capacities. For 19 oxide and nitride films the median was 0.8 too, but that range was 0.5 to 1.6, and it predicted the changes between one laboratory's films no better than assuming none. In–Zn and In–Ga–Zn oxides read 0.45 to 0.75, and no oxide of Hf or Zr could be checked. Other temperatures are nearly unchecked, and the cold values can be much lower still, as Si₃N₄'s was at 100 K.", "at_300_k_w_per_m_k": 0.909, "along_x_y_and_z_at_300_k_w_per_m_k": [0.868, 0.904, 0.954], "by_temperature_w_per_m_k": {"100 K": 0.459, "150 K": 0.631, "200 K": 0.757, "250 K": 0.846, "300 K": 0.909, "400 K": 0.985, "500 K": 1.03, "600 K": 1.05}}, "dielectric_response": {"method": "Perturbation theory in r²SCAN+rVV10 by our DFT code, on a shifted 2×2×2 mesh, with the ions' part from the harmonic modes at Γ. One soft mode can dominate that part in a cell.", "known_error": "These weren't themselves checked against measurements. In 356 oxide cells both constants were a median 2% above those of a method in VASP, whose static constant erred by about 25% against measured oxides. That one was 1.6 to 1.8 times too high for five of nine films with much La or Zr, and only 0.4 to 0.6 of the four highest measured constants, those of Nb₂O₅, SrTa₂O₆, LaLuO₃ and a bismuth borate.", "electronic_dielectric_constant": 4.39, "static_dielectric_constant": 28.6, "mean_born_charges_e": {"Hf": 4.96, "O": -2.5, "Ta": 5.81, "Y": 3.9}}, "notes_on_the_results": {"remarks": ["2 of the 6 melts showed Bragg peaks at first, and ended amorphous only when cooled again, faster."]}, "run_times": ["r²SCAN+rVV10 relaxation, perturbation theory with a field and Allen–Feldman sums in our DFT code (103 atoms): 857 s on 16 vCPUs (AMD EPYC)."]}